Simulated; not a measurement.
{"formula": "NaGdP2S6", "space_group": "P-1", "property": "relaxed structure and formation energy", "method": {"name": "r²SCAN", "program": "dft", "known_error": "On compounds other than oxides and halides in our tests, it missed measured formation enthalpies by 0.06 eV per atom and volumes by 1.6% on average. Its competing phases and elements may have used any of our builds. Put on one zero, their energies agreed within 0.13 meV per atom in nine of ten, but about one magnetic run in fifty ended in another state."}, "notes": ["A learned potential took the relaxation's first steps, and DFT finished it. No distortion of lower symmetry was looked for, except any that an order of spins or orbitals brings, so the crystal may be unstable against one.", "The hull is built from a list of measured and predicted phases of these elements, in the same method. Most of those were relaxed by a learned potential and then loosely by DFT, which in a few left the potential's cell as it was.", "A label such as P1 counts that element's sites, in the structure's order.", "Our list of phases has no other structure of this formula, so none was compared.", "The gap in r²SCAN is typically 20 to 30% too narrow, by our tests.", "r²SCAN can choose the wrong magnetic order, or give one to a crystal that really has none."], "caution": "Some of these results are doubtful; see the notes after them.", "structure": {"cell": {"a": 6.966, "b": 7.205, "c": 9.188, "alpha": 87.2, "beta": 87.83, "gamma": 87.68}, "sites": [["Na", "2i", 0.0291, 0.1011, 0.2228], ["Gd", "2i", 0.4798, 0.6187, 0.2491], ["P", "2i", 0.1464, 0.5394, 0.5296], ["P", "2i", 0.4347, 0.8928, 0.9358], ["S", "2i", 0.1425, 0.5353, 0.7498], ["S", "2i", 0.1941, 0.7881, 0.4298], ["S", "2i", 0.2071, 0.8023, 0.0596], ["S", "2i", 0.3316, 0.3372, 0.4542], ["S", "2i", 0.3572, 0.3154, 0.0617], ["S", "2i", 0.3732, 0.0164, 0.7415]], "relaxed_in": "r²SCAN", "before_relaxation": {"source": "a guess, made by putting other elements into another crystal's structure, and relaxing or resizing it with learned potentials", "space_group": "P-1", "cell": {"a": 7.04, "b": 7.229, "c": 9.232, "alpha": 86.6, "beta": 87.96, "gamma": 87.73}, "sites": [["Na", "2i", 0.028, 0.1005, 0.2198], ["Gd", "2i", 0.4808, 0.6167, 0.2505], ["P", "2i", 0.1451, 0.5396, 0.529], ["P", "2i", 0.4363, 0.8937, 0.9363], ["S", "2i", 0.1425, 0.536, 0.7476], ["S", "2i", 0.1962, 0.7863, 0.4283], ["S", "2i", 0.2123, 0.8024, 0.0595], ["S", "2i", 0.3298, 0.339, 0.457], ["S", "2i", 0.359, 0.3137, 0.0626], ["S", "2i", 0.3729, 0.0172, 0.7431]]}}, "values": {"formation_energy_eV_per_atom": -1.084, "energy_above_hull_meV_per_atom": 0, "cohesive_energy_eV_per_atom": 4.04, "band_gap_eV": 2.56, "gap_is_direct": false, "least_direct_gap_eV": 2.61, "density_g_per_cm3": 3.14, "volume_Å3_per_atom": 23.0, "magnetic_order": "ferromagnetic", "kind_of_order_is_decided_in_this_method": false, "net_moment_μB_per_formula_unit": 7.0, "dimensions_of_bonding": 3, "is_polar": false, "nearest_neighbours_Å": {"P–S": 2.01, "Gd–S": 2.81, "Na–S": 2.85}, "neighbours": {"Na": "8 S (6 at 2.85 to 3.16 and 2 at 3.58 to 3.61 Å) [1 more S at 4.24 Å]", "Gd": "8 S at 2.81 to 3.11 Å", "P1 and P2": "3 S at 2.01 to 2.04 Å and 1 P at 2.23 Å", "S1 and S6": "1 P at 2.01 to 2.02 Å, 1 Gd at 2.81 to 2.87 Å and 1 Na at 2.85 to 2.96 Å", "S2": "1 P at 2.01 Å, 1 Gd at 2.82 Å and 2 Na at 3.09 and 3.61 Å", "S3": "1 P at 2.03 Å, 1 Gd at 2.87 Å and 2 Na at 2.89 and 3.16 Å", "S4": "1 P at 2.04 Å, 2 Gd at 2.89 and 3.11 Å and 1 Na at 3.58 Å", "S5": "1 P at 2.04 Å, 2 Gd at 3.02 and 3.06 Å and 1 Na at 3.10 Å"}, "shortest_distances_of_other_pairs_Å": {"Gd–P": 3.43, "Na–P": 3.59}, "lowest_mixture_of_other_formulas": [{"formula": "GdPS4", "space_group": "I4_1/acd", "share_of_atoms": 0.6, "formation_energy_eV_per_atom": -1.219, "structure_is_from": "the Materials Project"}, {"formula": "Na4P2S6", "space_group": "C2/m", "share_of_atoms": 0.3, "formation_energy_eV_per_atom": -1.012, "structure_is_from": "the Materials Project"}, {"formula": "PS", "space_group": "P2_1/c", "share_of_atoms": 0.1, "formation_energy_eV_per_atom": -0.194, "structure_is_by_analogy": true}], "energy_above_that_mixture_meV_per_atom": -30}, "notes_on_the_results": {"notes": ["Another state ties with parallel spins, which are shown by convention.", "The lowest orders that were compared lie within 1 meV per magnetic atom of each other, so in this method the crystal would order only below about 10 K, if at all, unless other pairs of spins couple more strongly.", "Through its 8 S, Na shares edges with 2 Na, 2 Gd and 2 P, and corners with 6 Gd and 4 P. Through its 8 S, Gd shares edges with 2 Na, 2 Gd and 3 P, and corners with 6 Na and 2 P. Through its 3 S, P1 shares edges with 1 Na and 2 Gd, and corners with 2 Na. Through its 3 S, P2 shares edges with 1 Na and 1 Gd, and corners with 2 Na and 2 Gd.", "The formation energy is relative to bcc Na, ferromagnetic hcp Gd, black P (measured enthalpies usually start from red P or else from white P, which lies higher) and orthorhombic S₈.", "The PS in the mixture lies 30 meV per atom below a measured form, which is in space group C2/c (COD 2106562).", "The relaxed crystal is itself among the listed phases, one built by analogy with a form of NaErP₂S₆.", "The magnetic order is undecided, since the lowest states are too close to rank with confidence.", "The band gap runs from the top of the valence bands at Γ in the majority spin to the bottom of the conduction bands at the zone-boundary point k = (0.5, 0, 0) in the other. The least direct gap within one spin lies at the zone-boundary point k = (0.5, 0.5, 0). Here k is in the reciprocal axes of the conventional cell."]}, "run_times": {"relaxation_and_ground_state": ["The learned potential PET-OMat, first guess at the structure, which DFT may not use (20 atoms): 9 s on 4 vCPUs (AMD EPYC).", "r²SCAN single point, 24 runs (spin-polarised): from 5 s (20 atoms, 24 k-points, light settings) to 68 s (40 atoms, 48 k-points) on 16 vCPUs, summing to 5.7 min.", "r²SCAN relaxation (20 atoms, 24 k-points, spin-polarised, 6 steps): 15 s on 16 vCPUs (AMD EPYC).", "r²SCAN single point with band energies, 2 runs (20 atoms, 96 k-points, spin-polarised): 56 s (bands at 106 k-points) and 74 s (bands at 112 k-points) on 16 vCPUs.", "Together these used 2.2 vCPU-hours."]}}